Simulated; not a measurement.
{"material": "amorphous SiO₂/largely crystalline HfO₂ with an oxide layer of Yb", "family": "dipole layers between amorphous silica and largely crystalline hafnia", "design": {"dopant": "Yb", "codopant": null, "share": 50}, "added_cations_1e14_per_cm2": {"Yb": 7.26}, "method": "Learned potentials made this structure. NEP89 quenched the two films, and PET-MAD relaxed them, and then, with every mass set to 25 u, melted the middle of the stack at 5000 K, held it at 3200 K for 4.5 ps, cooled it to 1400 K in 9 ps and then to 100 K, and relaxed it. r²SCAN in VASP at 420 eV (PAW, Γ point, dipole correction) then relaxed it for up to 12 steps, towards 0.12 eV/Å. Atoms tagged 0 stayed where the potentials put them, and those tagged 2 moved as one body. A threshold shift is the vacuum step of a blank, which is the same stack with a layer of HfO₂, less this stack's. The learned potential is poor for open 4f shells, so it melted Lu in place of Yb, and only the DFT relaxation tells the two apart. There Yb is trivalent, with its 4f electrons held in the core, so their levels are left out of the gap. Our DFT code has no PAW file of Eu, Gd or Yb with 4f in the core, so VASP calculated these cells. The undoped ones are our DFT code's.", "check_against_measurements": "This method missed its check: for six elements, differences between mean shifts were 0.32 V off, where 0.25 was allowed and predicting no change gives 0.44. That supports a large change's direction, and not its size. The other quantities are unchecked. No measured shift was compared for Yb.", "limits": "There is no silicon channel, gate metal or fixed charge, and the layer was put at the interface by hand. The potentials have no explicit long-range electrostatics. PET-MAD's energies favour large dipoles more than r²SCAN's do, so it probably exaggerates differences between layers. The slab's free faces can set its gap. The melt's height is fixed by an assumed volume for each oxide, which the added thickness mostly repeats.", "note": "This is one small glass. Its step scatters from glass to glass by 0.6 to 1.2 V, depending on the layer, so only the mean of many is a prediction. A state's shares are of its weight inside VASP's PAW spheres, and another division would give other shares.", "zero_of_the_shifts": "The blank only adds HfO₂ to HfO₂, which should shift nothing, yet its vacuum step lies 0.26 ± 0.05 V from that of the stack with no layer, for an unknown cause. So the zero of these shifts is unsure by about that much, and those from the blank were mostly more negative than the measured ones.", "threshold_shift_of_all_cells_V": {"mean": -0.272, "standard_error": 0.088, "cells": 127, "mean_from_the_stack_with_no_layer": -0.004}, "r2SCAN": {"vacuum_step_hafnia_less_silica_eV": -2.042, "slab_gap_eV": 4.08, "highest_filled_state_shares": {"Si": 0.0, "O": 0.95, "Hf": 0.0, "Yb": 0.05}, "lowest_empty_state_shares": {"Si": 0.0, "O": 0.15, "Hf": 0.85, "Yb": 0.0}, "threshold_shift_V": 0.442, "largest_force_left_eV_per_angstrom": 0.21, "dopants": {"Yb": {"effective_coordination_number": 4.65, "oxygen_bond_angstrom": 2.168, "share_of_its_oxygens_on_Si": 0.58, "share_of_its_oxygens_on_Hf": 0.55}}, "Si_O_Si_bridges": 39, "oxygens_on_one_Si": 18, "O_O_bonds": 0}, "structure_from_the_learned_potentials": {"cell_angstrom": [10.5, 10.5, 29.0], "elements": "Si Si Si Si O Si O O O O O O O O Si O Si O O O O Si Si O Si O Si Si O Si O Si O O Si O O Si Si O Si O O O Si O Si O O O O O O O O Si O O O Si O O O O O O Si O O O Si O O O O Hf Hf Hf O O Hf O Hf O Hf O O Hf O O Hf Hf O O Hf Hf O O Hf Hf O O O O Hf O O Hf O Hf O O Hf O O O O O O O Hf O O O O Hf Hf O O O O O Hf Hf O O O O O O O O Hf Hf O O O O Yb O O Yb Yb Yb O Yb Yb O O O Yb O O Yb", "tags": "10110101010010101001100110010000001010010001110011011111001011010101111012222222211112211112212111111122111221212121221211121121221112221212222211111111111111111111", "positions_angstrom": [[4.244, 1.178, 10.847], [0.029, 0.477, 6.17], [6.17, 1.07, 13.008], [1.352, 1.014, 9.782], [0.359, 4.674, 5.531], [1.541, 9.837, 13.789], [9.82, 3.483, 7.553], [0.642, 8.377, 16.815], [0.684, 6.24, 7.741], [8.178, 3.323, 9.815], [0.181, 1.954, 5.519], [3.672, 9.9, 7.822], [0.678, 10.042, 9.457], [10.15, 7.222, 5.542], [4.392, 3.942, 9.449], [7.643, 7.976, 5.62], [10.29, 6.214, 9.153], [6.54, 6.491, 7.418], [8.519, 3.264, 5.25], [4.954, 0.043, 9.924], [0.498, 5.098, 10.136], [5.299, 6.483, 8.43], [2.772, 0.63, 7.221], [1.712, 4.001, 12.267], [8.332, 10.199, 11.33], [7.267, 3.893, 7.472], [9.726, 9.904, 8.691], [4.149, 5.916, 17.156], [4.418, 3.445, 7.922], [9.18, 8.419, 6.047], [9.658, 9.838, 5.371], [4.358, 3.107, 6.351], [4.987, 6.878, 5.339], [2.139, 1.494, 8.449], [1.846, 4.983, 11.021], [1.559, 10.446, 6.379], [9.456, 3.086, 17.813], [0.732, 6.16, 6.111], [6.57, 6.749, 5.83], [5.298, 8.004, 9.032], [3.713, 6.039, 6.002], [9.44, 8.628, 7.666], [3.912, 6.239, 7.606], [4.846, 2.676, 10.431], [4.266, 9.252, 9.198], [9.441, 6.741, 13.709], [8.556, 4.02, 8.427], [9.779, 0.637, 7.615], [4.702, 0.843, 12.372], [7.312, 0.938, 11.802], [2.232, 6.563, 5.609], [2.636, 1.004, 10.86], [5.393, 5.275, 9.556], [6.809, 5.205, 13.131], [2.223, 6.522, 11.505], [2.986, 7.938, 11.664], [7.074, 5.351, 5.179], [8.817, 5.601, 8.75], [9.587, 5.64, 18.095], [9.993, 3.36, 5.942], [0.301, 1.995, 10.415], [4.453, 5.506, 15.6], [3.708, 4.437, 5.654], [9.766, 10.34, 12.024], [3.584, 1.677, 6.262], [6.292, 2.642, 13.334], [7.146, 3.866, 5.848], [2.981, 4.443, 9.978], [3.17, 8.611, 10.202], [8.481, 10.139, 9.713], [6.358, 9.509, 15.422], [5.812, 2.971, 5.618], [7.647, 9.563, 16.346], [0.759, 6.657, 23.768], [7.762, 6.657, 23.761], [4.262, 0.038, 22.29], [6.011, 2.703, 23.391], [7.761, 0.04, 22.292], [6.011, 4.173, 21.998], [9.514, 6.702, 21.805], [9.51, 2.702, 23.397], [6.473, 0.079, 14.199], [4.475, 9.439, 18.304], [9.197, 3.363, 12.973], [0.569, 9.486, 18.406], [6.012, 6.701, 21.805], [9.512, 4.174, 22.007], [5.619, 4.003, 14.804], [9.188, 8.512, 18.934], [4.248, 5.481, 20.262], [7.772, 9.823, 18.329], [7.762, 5.288, 22.288], [7.757, 3.85, 23.818], [0.802, 5.46, 20.19], [0.762, 5.29, 22.293], [0.394, 7.18, 15.258], [4.178, 2.613, 19.328], [4.001, 7.944, 19.642], [0.689, 4.036, 17.454], [2.553, 1.502, 19.648], [3.949, 7.553, 17.109], [6.168, 8.049, 14.674], [2.508, 1.454, 21.808], [2.51, 9.426, 22.007], [9.552, 1.84, 19.49], [1.617, 2.678, 16.488], [4.262, 0.145, 20.141], [0.759, 0.04, 22.294], [6.013, 1.45, 21.808], [5.782, 6.732, 19.72], [2.508, 6.704, 21.81], [2.121, 6.901, 14.591], [4.261, 5.289, 22.289], [6.32, 8.418, 18.731], [4.263, 6.655, 23.763], [2.729, 5.397, 17.874], [9.51, 9.425, 22.002], [4.262, 3.848, 23.816], [7.81, 8.716, 11.869], [6.012, 9.422, 22.001], [5.899, 1.712, 19.743], [7.809, 0.376, 20.133], [7.696, 5.871, 19.982], [0.761, 1.408, 23.768], [7.537, 2.878, 19.46], [9.712, 6.734, 19.68], [2.511, 2.702, 23.394], [1.456, 0.962, 13.794], [7.76, 9.099, 23.818], [0.758, 9.1, 23.819], [0.75, 0.303, 20.129], [1.077, 7.913, 19.548], [2.529, 6.488, 19.717], [2.51, 7.953, 23.395], [4.262, 9.097, 23.817], [0.761, 3.85, 23.821], [9.574, 0.417, 18.086], [7.761, 1.408, 23.767], [0.023, 5.138, 15.758], [4.26, 1.406, 23.762], [2.511, 4.175, 22.004], [9.511, 1.453, 21.811], [6.012, 7.951, 23.391], [9.51, 7.952, 23.391], [5.551, 5.596, 17.995], [5.973, 0.456, 18.206], [7.255, 4.254, 15.872], [10.146, 7.506, 10.108], [10.114, 8.167, 12.13], [0.219, 8.996, 14.175], [1.902, 8.977, 12.379], [8.863, 4.832, 14.422], [2.909, 1.274, 15.698], [7.794, 4.47, 18.036], [2.771, 9.695, 14.832], [3.889, 7.902, 14.963], [7.54, 3.46, 11.726], [4.359, 7.775, 12.541], [2.582, 0.062, 18.022], [4.938, 9.727, 16.205], [6.485, 7.322, 12.763], [4.517, 2.545, 15.387], [0.984, 2.756, 19.279], [0.49, 2.332, 12.427]]}, "structure_after_r2SCAN": {"cell_angstrom": [10.5, 10.5, 29.0], "elements": "Si Si Si Si O Si O O O O O O O O Si O Si O O O O Si Si O Si O Si Si O Si O Si O O Si O O Si Si O Si O O O Si O Si O O O O O O O O Si O O O Si O O O O O O Si O O O Si O O O O Hf Hf Hf O O Hf O Hf O Hf O O Hf O O Hf Hf O O Hf Hf O O Hf Hf O O O O Hf O O Hf O Hf O O Hf O O O O O O O Hf O O O O Hf Hf O O O O O Hf Hf O O O O O O O O Hf Hf O O O O Yb O O Yb Yb Yb O Yb Yb O O O Yb O O Yb", "tags": "10110101010010101001100110010000001010010001110011011111001011010101111012222222211112211112212111111122111221212121221211121121221112221212222211111111111111111111", "positions_angstrom": [[4.224, 1.153, 10.85], [0.029, 0.477, 6.17], [6.151, 1.046, 12.972], [1.343, 1.01, 9.77], [0.359, 4.674, 5.531], [1.562, 9.793, 13.734], [9.82, 3.483, 7.553], [0.718, 8.21, 16.702], [0.684, 6.24, 7.741], [8.18, 3.29, 9.79], [0.181, 1.954, 5.519], [3.672, 9.9, 7.822], [0.671, 10.033, 9.464], [10.15, 7.222, 5.542], [4.378, 3.928, 9.449], [7.643, 7.976, 5.62], [10.293, 6.207, 9.138], [6.54, 6.491, 7.418], [8.519, 3.264, 5.25], [4.938, 0.007, 9.944], [0.474, 5.064, 10.093], [5.299, 6.483, 8.43], [2.772, 0.63, 7.221], [1.601, 3.953, 12.25], [8.308, 10.22, 11.297], [7.267, 3.893, 7.472], [9.726, 9.904, 8.691], [4.158, 5.822, 16.973], [4.418, 3.445, 7.922], [9.18, 8.419, 6.047], [9.658, 9.838, 5.371], [4.358, 3.107, 6.351], [4.987, 6.878, 5.339], [2.139, 1.494, 8.449], [1.792, 4.933, 11.01], [1.559, 10.446, 6.379], [9.485, 3.004, 17.666], [0.732, 6.16, 6.111], [6.57, 6.749, 5.83], [5.317, 7.999, 9.048], [3.713, 6.039, 6.002], [9.44, 8.628, 7.666], [3.912, 6.239, 7.606], [4.842, 2.652, 10.433], [4.257, 9.234, 9.185], [9.506, 6.69, 13.59], [8.556, 4.02, 8.427], [9.779, 0.637, 7.615], [4.666, 0.798, 12.384], [7.24, 0.92, 11.73], [2.232, 6.563, 5.609], [2.619, 0.98, 10.852], [5.386, 5.269, 9.566], [6.822, 5.187, 13.02], [2.168, 6.482, 11.467], [2.938, 7.89, 11.589], [7.074, 5.351, 5.179], [8.817, 5.601, 8.75], [9.591, 5.566, 17.885], [9.993, 3.36, 5.942], [0.292, 2.004, 10.373], [4.464, 5.469, 15.405], [3.708, 4.437, 5.654], [9.724, 10.416, 12.023], [3.584, 1.677, 6.262], [6.239, 2.624, 13.27], [7.146, 3.866, 5.848], [2.975, 4.409, 10.011], [3.133, 8.556, 10.126], [8.467, 10.146, 9.687], [6.416, 9.412, 15.273], [5.812, 2.971, 5.618], [7.709, 9.363, 16.195], [0.762, 6.543, 23.537], [7.766, 6.543, 23.53], [4.265, -0.076, 22.059], [6.014, 2.588, 23.16], [7.765, -0.074, 22.061], [6.015, 4.059, 21.767], [9.517, 6.588, 21.574], [9.514, 2.588, 23.166], [6.556, 0.096, 14.165], [4.504, 9.318, 18.12], [9.113, 3.314, 12.872], [0.572, 9.374, 18.231], [6.016, 6.587, 21.574], [9.516, 4.059, 21.776], [5.648, 3.937, 14.733], [9.211, 8.407, 18.751], [4.244, 5.384, 20.046], [7.792, 9.697, 18.157], [7.765, 5.174, 22.057], [7.761, 3.736, 23.587], [0.818, 5.348, 19.954], [0.765, 5.176, 22.062], [0.458, 7.074, 15.112], [4.182, 2.484, 19.138], [4.026, 7.833, 19.466], [0.698, 3.971, 17.323], [2.555, 1.394, 19.437], [3.962, 7.457, 16.965], [6.181, 8.006, 14.449], [2.512, 1.339, 21.577], [2.514, 9.312, 21.776], [9.56, 1.73, 19.29], [1.649, 2.602, 16.408], [4.277, 0.033, 19.936], [0.763, -0.074, 22.063], [6.017, 1.336, 21.577], [5.789, 6.62, 19.514], [2.511, 6.59, 21.579], [2.167, 6.859, 14.407], [4.265, 5.175, 22.058], [6.336, 8.31, 18.568], [4.266, 6.541, 23.532], [2.736, 5.297, 17.681], [9.514, 9.31, 21.771], [4.266, 3.734, 23.585], [7.823, 8.719, 11.815], [6.016, 9.308, 21.77], [5.9, 1.584, 19.527], [7.81, 0.247, 19.944], [7.708, 5.751, 19.778], [0.764, 1.294, 23.537], [7.533, 2.734, 19.249], [9.733, 6.635, 19.475], [2.515, 2.588, 23.163], [1.458, 0.917, 13.77], [7.763, 8.985, 23.587], [0.762, 8.986, 23.588], [0.776, 0.174, 19.93], [1.075, 7.808, 19.382], [2.54, 6.408, 19.51], [2.514, 7.838, 23.164], [4.265, 8.983, 23.586], [0.765, 3.736, 23.59], [9.582, 0.305, 17.903], [7.765, 1.293, 23.536], [0.089, 5.038, 15.599], [4.264, 1.292, 23.532], [2.515, 4.061, 21.774], [9.514, 1.339, 21.58], [6.015, 7.837, 23.16], [9.514, 7.837, 23.16], [5.565, 5.487, 17.8], [6.006, 0.324, 18.012], [7.306, 4.192, 15.742], [10.151, 7.502, 10.09], [10.093, 8.187, 12.088], [0.247, 8.936, 14.116], [1.906, 8.976, 12.301], [8.88, 4.798, 14.292], [2.945, 1.213, 15.609], [7.818, 4.367, 17.878], [2.809, 9.632, 14.748], [3.93, 7.841, 14.822], [7.449, 3.452, 11.647], [4.334, 7.716, 12.434], [2.606, -0.027, 17.824], [4.997, 9.591, 16.06], [6.454, 7.265, 12.541], [4.584, 2.504, 15.409], [0.98, 2.633, 19.138], [0.399, 2.24, 12.392]]}, "run_times": ["melt and quench of 2 cells with the learned potential PET-MAD, 64 runs (164 atoms): 2,050 to 5,884 s each on 4 vCPUs (AMD EPYC, Intel Xeon).", "r²SCAN relaxation in VASP, 128 runs (164 atoms): 921 to 14,231 s each on 16 vCPUs (AMD EPYC, Intel Xeon).", "HSE06 single point in VASP, 4 runs (164 atoms): 1,206 to 1,840 s each on 16 vCPUs (AMD EPYC)."]}